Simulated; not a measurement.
{"series": "B on Sn's site in different crystals", "what_changes": "the host, in order of its band gap", "about": "These values are gathered from the members' own records, and the series may have further members that aren't given here. A pair of members is compared in the methods that have both. The methods disagree on it if two put it in opposite orders, each by more than any stated margin, and it's otherwise too close to tell if one is within that margin. Signs are counted likewise. A percentage is null where the mean size is within the margin. Agreement between methods doesn't show that they're right.", "quantities": [{"quantity": "the donor level, at which it stops being positive, in eV below the conduction-band bottom", "methods_and_checks": ["Each member is one guest atom in a supercell at one k-point, corrected for the cell's size, and usually by a larger cell in r²SCAN, which in narrow gaps has four. With VASP its structures were searched for in PBEsol and relaxed in r²SCAN, with rVV10 where that is named. The hybrids HSE06 and DD-RSH-CAM, in our DFT code, start mainly from those and from each other's, and r²SCAN's levels are set against HSE06's band edges, so the three aren't independent. Spin–orbit coupling is left out. Where an element has several sites, members may be on different ones. A value that isn't settled is left out, and the members' own records have further doubts. On 104 measured levels r²SCAN was 14% of the gap off on average, which passed our mark. It missed on 3d metals on a site and in Ge. On 105 measured levels HSE06 was 13% of the gap off on average, which passed our mark. It missed on 3d metals on a site, on interstitials and in Ge. On 98 measured levels DD-RSH-CAM was 16% of the gap off on average, which passed our mark. It missed on 3d metals on a site, on interstitials, in Ge, on single acceptors, on interstitial hydrogen and on 3d metals. The tests of the method as it's run here weren't blind: the calculation, and our rules for which values count, were refined after results on those cases had been seen, though nothing was fitted to them. In earlier blind tests against measurement, all three passed our mark on hydrogen and missed it on single donors, and r²SCAN passed it on 3d metals and missed it on single acceptors. A level in the gap is never negative, so the tally of signs says nothing here."], "members": [{"member": "SnO (P4/nmm)", "note": "A hydrogen-like model gives it in each method.", "r²SCAN+rVV10": 0.01, "HSE06": 0.01, "DD-RSH-CAM": 0.01}, {"member": "SnO2 (P4_2/mnm)", "note": "It is (+2/0) in HSE06 and DD-RSH-CAM. It isn't settled in r²SCAN.", "HSE06": 1.64, "DD-RSH-CAM": 2.01}, {"member": "Zn2SnO4 (P4_122)", "note": "It is (+2/0) in DD-RSH-CAM. It isn't settled in r²SCAN. It has no larger supercell.", "HSE06": 2.11, "DD-RSH-CAM": 2.78}], "agreement": {"margin": 0.05, "all methods": {"on_each_member's_sign": {"agree": 2, "disagree": 0, "too_close_to_tell": 1}, "on_each_pair's_order": {"agree": 3, "disagree": 0}}, "DD-RSH-CAM against HSE06": {"on_each_member's_sign": {"agree": 2, "disagree": 0, "too_close_to_tell": 1}, "on_each_pair's_order": {"agree": 3, "disagree": 0}, "mean_difference": 0.347, "mean_absolute_difference_as_percent_of_the_mean_size": 27.7, "mean_absolute_difference_in_changes_between_members_as_percent_of_their_mean_size": 31.9}}}, {"quantity": "the acceptor level, at which it turns negative, in eV above the valence-band top", "methods_and_checks": ["Each member is one guest atom in a supercell at one k-point, corrected for the cell's size, and usually by a larger cell in r²SCAN, which in narrow gaps has four. With VASP its structures were searched for in PBEsol and relaxed in r²SCAN, with rVV10 where that is named. The hybrids HSE06 and DD-RSH-CAM, in our DFT code, start mainly from those and from each other's, and r²SCAN's levels are set against HSE06's band edges, so the three aren't independent. Spin–orbit coupling is left out. Where an element has several sites, members may be on different ones. A value that isn't settled is left out, and the members' own records have further doubts. On 104 measured levels r²SCAN was 14% of the gap off on average, which passed our mark. It missed on 3d metals on a site and in Ge. On 105 measured levels HSE06 was 13% of the gap off on average, which passed our mark. It missed on 3d metals on a site, on interstitials and in Ge. On 98 measured levels DD-RSH-CAM was 16% of the gap off on average, which passed our mark. It missed on 3d metals on a site, on interstitials, in Ge, on single acceptors, on interstitial hydrogen and on 3d metals. The tests of the method as it's run here weren't blind: the calculation, and our rules for which values count, were refined after results on those cases had been seen, though nothing was fitted to them. In earlier blind tests against measurement, all three passed our mark on hydrogen and missed it on single donors, and r²SCAN passed it on 3d metals and missed it on single acceptors. A level in the gap is never negative, so the tally of signs says nothing here."], "members": [{"member": "SnO (P4/nmm)", "note": "None was found in each method."}, {"member": "SnO2 (P4_2/mnm)", "note": "It rests on a trapped carrier's orbital in r²SCAN.", "r²SCAN": 1.58, "HSE06": 1.41, "DD-RSH-CAM": 2.68}, {"member": "Zn2SnO4 (P4_122)", "note": "It rests on a trapped carrier's orbital in r²SCAN. It has no larger supercell.", "r²SCAN": 1.45, "HSE06": 1.24, "DD-RSH-CAM": 2.6}], "agreement": {"margin": 0.05, "all methods": {"on_each_member's_sign": {"agree": 2, "disagree": 0}, "on_each_pair's_order": {"agree": 1, "disagree": 0}}, "HSE06 against r²SCAN": {"on_each_member's_sign": {"agree": 2, "disagree": 0}, "on_each_pair's_order": {"agree": 1, "disagree": 0}, "mean_difference": -0.19, "mean_absolute_difference_as_percent_of_the_mean_size": 12.5, "mean_absolute_difference_in_changes_between_members_as_percent_of_their_mean_size": 30.8}, "DD-RSH-CAM against r²SCAN": {"on_each_member's_sign": {"agree": 2, "disagree": 0}, "on_each_pair's_order": {"agree": 1, "disagree": 0}, "mean_difference": 1.12, "mean_absolute_difference_as_percent_of_the_mean_size": 74.3, "mean_absolute_difference_in_changes_between_members_as_percent_of_their_mean_size": 38.5}}}, {"quantity": "formation energy from the elements at 0 K, with the Fermi level in mid-gap, in eV", "methods_and_checks": ["The guest comes from its element at 0 K, and any atom that it replaces returns to its own, so no compound limits their chemical potentials. The Fermi level is in the middle of HSE06's gap, and each method has its own lowest charge there. The elements have r²SCAN's structures and magnetic orders in each method, but for weak moments and moves worth under 0.05 eV, and any change that r²SCAN found in a larger supercell is added in each. Unless it's noted otherwise, the r²SCAN and rev-vdW-DF2 values are VASP's, shifted by our DFT code's difference from it on single points in r²SCAN. The HSE06 value comes from the same code and supercells as its levels, with no dispersion forces. The rev-vdW-DF2 value comes from single points in VASP on r²SCAN's structures and spins, at each charge within 0.5 eV of the lowest in r²SCAN. HSE06's and rev-vdW-DF2's formation energies haven't been checked against measurements."], "members": [{"member": "SnO (P4/nmm)", "r²SCAN+rVV10": -0.31, "HSE06": -0.88, "rev-vdW-DF2": -0.3}, {"member": "SnO2 (P4_2/mnm)", "note": "The charge in mid-gap is 0 in r²SCAN, −1 in HSE06.", "r²SCAN": 3.18, "HSE06": 3.02}, {"member": "Zn2SnO4 (P4_122)", "note": "It has no larger supercell.", "r²SCAN": 1.22, "HSE06": 0.93, "rev-vdW-DF2": 1.0}], "agreement": {"margin": 0.1, "all methods": {"on_each_member's_sign": {"agree": 3, "disagree": 0}, "on_each_pair's_order": {"agree": 2, "disagree": 0}}, "rev-vdW-DF2 against HSE06": {"on_each_member's_sign": {"agree": 2, "disagree": 0}, "on_each_pair's_order": {"agree": 1, "disagree": 0}, "mean_difference": 0.325, "mean_absolute_difference_as_percent_of_the_mean_size": 35.9, "mean_absolute_difference_in_changes_between_members_as_percent_of_their_mean_size": 28.2}, "r²SCAN against HSE06": {"on_each_member's_sign": {"agree": 2, "disagree": 0}, "on_each_pair's_order": {"agree": 1, "disagree": 0}, "mean_difference": 0.225, "mean_absolute_difference_as_percent_of_the_mean_size": 11.4, "mean_absolute_difference_in_changes_between_members_as_percent_of_their_mean_size": 6.2}}}]}